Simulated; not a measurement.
{"formula": "MnGe(SO4)3", "space_group": "R3c", "property": "Bader charges", "method": {"name": "r²SCAN+U (U = 1.7 eV on Mn), with Bader's analysis of the density", "program": "our DFT code", "known_error": "In our tests on over 100 crystals, our DFT code's and VASP's mean charges of an element differed by 0.01 e in the median, and by about 0.3 e at most, in perchlorates, where our DFT code's match a calculation with all the electrons."}, "notes": ["Sites are numbered by element in the order of the structure's list, and are given only where an element's atoms differ by 0.05 e or more.", "A Bader charge is not an oxidation state: in a salt it's usually smaller, and in an alloy it also counts how the atoms share the space.", "Our own script averages the atoms' charges, and gives any maximum of the density on a bond between two like atoms of a non-metal or metalloid to those atoms.", "The remaining notes are on the crystal's structure and ground state.", "In our tests on oxides of divalent Mn or Ni, the gap in r²SCAN with a U was mostly too narrow, by up to 1.8 eV.", "r²SCAN+U can choose the wrong magnetic order, or give one to a crystal that really has none."], "structure": {"cell": {"a": 8.067, "c": 23.255}, "sites": [["Mn", "6a", 0, 0, 0.0098], ["Ge", "6a", 0, 0, 0.2081], ["S", "18b", 0.0663, 0.3634, 0.2811], ["O", "18b", 0.0547, 0.2596, 0.9682], ["O", "18b", 0.0674, 0.2236, 0.5722], ["O", "18b", 0.1068, 0.2137, 0.2575], ["O", "18b", 0.2281, 0.1023, 0.6646]], "relaxed_in": "r²SCAN+U (U = 1.7 eV on Mn)", "starting_structure": "a guess, made by putting other elements into another crystal's structure, and relaxing or resizing it with learned potentials"}, "values": {"mean_charges_e": {"Mn": 1.67, "Ge": 2.69, "S": 4.11, "O": -1.39}, "charges_of_unlike_sites_e": {"O1": -1.41, "O2": -1.42, "O3": -1.37, "O4": -1.36}, "mean_basin_volumes_Å3": {"Mn": 10.5, "Ge": 6.0, "S": 3.4, "O": 14.9}}, "ground_state": {"method": "r²SCAN+U", "program": "our DFT code", "energy_above_hull_meV_per_atom": 0, "magnetic_order": "antiferromagnetic"}, "notes_on_the_results": {"notes": ["The basins leave out 6% of the cell, where the density is under 0.001 electrons per bohr³."]}, "run_times": {"this_property": ["Our DFT code, r²SCAN+U single point with Bader charges (34 atoms, 108 k-points, spin-polarised): 66 s on 16 vCPUs (AMD EPYC)."]}}